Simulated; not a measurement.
{"formula": "HoPt2", "space_group": "Fd-3m", "property": "relaxed structure and ground state", "method": {"name": "vdW-DF3-opt2", "program": "VASP 6.6.1", "in_general": "The crystal is relaxed with density functional theory in VASP, a plane-wave PAW code, using vdW-DF3-opt2, a nonlocal van der Waals functional, with spin. DFT starts from a learned potential's guess (PET-MAD or PET-OMat) where that lies near the starting structure, and from the starting structure too where the guess goes far. A few collinear magnetic orders are tried wherever a moment survives, and the relaxation keeps the starting symmetry unless such an order lowers it. All this is at 0 K, for perfectly ordered crystals, without zero-point energy, spin–orbit coupling or a Hubbard U. VASP gives the energies, forces and stresses, and our own optimiser moves the atoms and the cell, with the stress corrected for the finite cutoff.", "caveats": ["Holding 4f in the core can leave false steps in formation energy against La and Lu, which keep it in the valence. We haven't measured them in vdW-DF3-opt2. A frozen 4f shell overstates the lanthanides' contraction. In our r²SCAN tests against measured cells, insulators' volumes were typically 2% too large with Pr or Nd and 1 to 2% too small with Dy to Tm, against 0.5% too large with Y, La or Lu.", "Our PAW files hold the 4f electrons of Ho in the core, as those of a trivalent ion, so its 4f moments and levels are left out unless a method treats that shell by name."]}, "notes": ["Ho is calculated as trivalent, with its 4f electrons held in the core, so their moment and levels are left out.", "Holding 4f in the core can leave false steps in formation energy against La and Lu, which keep it in the valence. We haven't measured them in vdW-DF3-opt2. A frozen 4f shell overstates the lanthanides' contraction. In our r²SCAN tests against measured cells, insulators' volumes were typically 2% too large with Pr or Nd and 1 to 2% too small with Dy to Tm, against 0.5% too large with Y, La or Lu."], "structure": {"origin_choice": 2, "cell": {"a": 7.612}, "sites": [["Ho", "8a", 0.125, 0.125, 0.125], ["Pt", "16d", 0.5, 0.5, 0.5]], "relaxed_in": "vdW-DF3-opt2", "starting_structure": "a measured one from the Crystallography Open Database", "before_relaxation": {"space_group": "Fd-3m", "origin_choice": 2, "cell": {"a": 7.586}, "sites": [["Ho", "8a", 0.125, 0.125, 0.125], ["Pt", "16d", 0.5, 0.5, 0.5]]}}, "values": {"volume_Å3_per_atom": 18.38, "density_g_per_cm3": 16.72, "formation_energy_eV_per_atom": -1.132, "band_gap_eV": 0.0, "magnetic_order_without_4f_moments": "none"}, "measured": ["Measured at an unlisted temperature: a = 7.586 Å (Transactions of the Metallurgical Society of AIME 236, 1509, 1966; COD 1537883). The relaxed volume is 1.0% larger."], "notes_on_the_results": {"notes": ["Relaxed HoPt₂: space group Fd-3m, 6 atoms in the primitive cell, 18.38 Å³ per atom, 16.72 g/cm³", "Neighbours: Ho has 12 Pt at 3.16 Å and 4 Ho at 3.30 Å. Pt has 6 Pt at 2.69 Å and 6 Ho at 3.16 Å [icosahedron].", "Formation energy: −1.132 eV per atom, from hcp Ho (space group P6_3/mmc) and fcc Pt (space group Fm-3m).", "Magnetism: no moments. No lower state came from starting with parallel spins. Ho's 4f moment is left out, since its 4f electrons are held in the core.", "Band gap (vdW-DF3-opt2): none, so it is a metal. The density of states at the Fermi level, averaged over about 0.1 eV, is 0.55 per eV per atom."]}, "run_times": {"this_calculation": ["The learned potential PET-OMat, first guess at the structure, which DFT may not use (6 atoms): 7 s on 4 vCPUs (AMD EPYC).", "VASP, vdW-DF3-opt2 single point, 4 runs (6 atoms): from 26 s (4×4×4 k-mesh, spin-polarised, light settings) to 8.3 min (6×6×6 k-mesh, spin-polarised, light settings) on 16 vCPUs (AMD EPYC), summing to 17 min.", "The learned potential PET-OMat, finite-difference Hessian to precondition DFT's relaxation (6 atoms): 7 s on 4 vCPUs (AMD EPYC).", "VASP, vdW-DF3-opt2 relaxation (6 atoms, 6×6×6 k-mesh, 3 steps): 63 s on 16 vCPUs (Intel Xeon).", "VASP, vdW-DF3-opt2 single point with band energies (6 atoms, 432 k-points, bands at 45 k-points): 51 s on 16 vCPUs (AMD EPYC).", "Together these used 5.1 vCPU-hours."]}}